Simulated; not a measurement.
{"fragment": "H", "formula": "H", "covered_by": "CH3*, 12 in the cell, or 8.6 a nm²", "face": "Al₃Ti(110)", "about": "Part of a network of reactions for the thermal atomic layer deposition of Al3Ti on itself. The slab was cut from the crystal at rev-vdW-DF2's lattice (a = 3.833, c = 8.610 Å), and is 8.1 Å thick, with its lowest 57% of atoms held and Al outermost. In rev-vdW-DF2 it had the lowest surface energy of 23 endings of 9 low-index faces that aren't polar, each in its smallest cell, at chemical potentials midway between those of the film's equilibria with its two neighbouring solids. In rev-vdW-DF2's tests of this slab with Cl, CO and an adatom, a finer k-mesh than the energies' moved an energy of adsorption by up to 0.03 eV (1.9%), a wider cell (where the site was the same) by 0.007 eV (0.5%), and more held layers by 0.07 eV (4.5%), where the percentages are of those energies' mean size.", "method": "Plane-wave PAW DFT in our DFT code. rev-vdW-DF2 made the structures and vibrations, from starts that learned potentials proposed, and r²SCAN+rVV10, optB88-vdW and RPBE are single points on those structures. optB88-vdW is close kin to rev-vdW-DF2, so their agreement shows little. RPBE has no dispersion, so it binds large fragments too weakly, to the slab and to each other. A star marks what is adsorbed. Energies are electronic, with no zero-point energy unless they say so. PET-MAD ran with D3 dispersion. The slab is Al66Ti18, with its lowest 48 atoms held, in a cell of 1.40 nm² by 25 Å, with a dipole correction. Its k-mesh is 2×2 shifted for structures and 3×3 shifted for energies, which are extrapolated from a Gaussian smearing of 0.2 eV. Each energy had a search for lower electronic states. rev-vdW-DF2's also tested for a magnet, and the other methods have spin only where it found one. In a bond or a structure the slab's atoms are marked (s) and the layer's (l), and z is from the slab's highest atom under the layer alone. Atoms count as bonded within 1.22 times the sum of their covalent radii plus 0.1 Å, and hollows of different stacking aren't told apart. Wavenumbers are with the slab held still, so by the reduced mass the stretch of a bond to one of its atoms is too low, by up to about half where that atom is much the lighter. The layer is held still too, so the stretch of a heavy atom's bond to one of its light atoms can be several times too low. The layer's copies are spectators, and whatever the equation names is added to them. Every structure has that same count, which stay whole on the slab but are arranged anew, and its energy is taken against the layer alone, as its own search arranged it, which needn't be the lowest way. What is added can squeeze the spectators into the rest of a small cell, which can cost more than on a wide face at this coverage. Only a metal atom that is added, bare or in a complex, may bond to spectators, and not if one of its ligands is their like. Any other bond to one counts as another species, and so as another step. Whether such a layer would form, or last at a process's temperature, isn't tested here.", "the_layer_alone_in_rev-vdW-DF2": {"copies_by_their_bonds": {"C to 1 Al": 12}}, "known_errors": ["Against 9 binding energies of H, O and small molecules on Ru, Rh and Ir, derived from measurements, the mean absolute error was 0.33 eV (29% of the mean size) in rev-vdW-DF2, 0.49 (43%) in r²SCAN+rVV10, 0.33 (29%) in optB88-vdW and 0.29 (25%) in RPBE. In rev-vdW-DF2, all of them were too strong. RPBE's error is mostly that of NH₃ and two alkanes, which it binds too weakly or not at all. In rev-vdW-DF2, 7 differences between them of over 0.2 eV (0.61 on average) were 25% off, and 100% had the right sign. So rev-vdW-DF2 missed our pass mark (0.2 eV and 25%, with differences under 50% off and 85% right in sign). Trends between faces are barely tested. No measured case had a halogen, a precursor or a large ligand, or was on Mo or a compound.", "That check is of clean faces. Among spectators only two values were checked, water's binding among O on Ru and CO's barrier to burning among O on Rh (with 0.44 of a layer, against the measured 0.5), and the mean absolute error was 0.18 eV (20% of the mean size) in rev-vdW-DF2, 0.33 (37%) in r²SCAN+rVV10, 0.18 (21%) in optB88-vdW and 0.27 (30%) in RPBE. These are too few for a pass.", "A lower arrangement may exist. A fragment that is no step's reactant has seldom had such a start.", "Of 161 random states and tops on covered faces, a search twice as long from another seed found one lower by over 0.1 eV for 29 (18%), by 1.12 eV at most, and only a higher one for 25. It found one for 1 of the 2 that had none.", "In 14 random cases with no spin in the narrower cells, VASP's r²SCAN+rVV10 gave the saddles' heights over their two ends within 0.008 eV of this program's on average (1.0% of their mean size), and 0.04 eV at worst."], "search": "The learned potential PET-MAD relaxed 68 starts, and then 32 changes to the lowest. Some were set aside, as one of the slab's atoms left its site (8 starts); a spectator rose out of contact with the slab (6 starts); a spectator broke up (3 starts). Another learned potential relaxed the lowest again. DFT relaxed 5 of the proposed structures.", "reaction": "0.5 H2(g) → H*", "its_energy_eV": {"covered": {"rev-vdW-DF2": -0.29, "r²SCAN+rVV10": -0.37, "optB88-vdW": -0.26, "RPBE": -0.1, "range": "0.27 eV, 106% of their mean size (0.11 eV without RPBE)", "signs": "agree"}, "clean": {"rev-vdW-DF2": -0.15, "r²SCAN+rVV10": -0.18, "optB88-vdW": -0.14, "RPBE": 0.01}}, "rise_from_the_clean_face_eV": {"rev-vdW-DF2": -0.13, "r²SCAN+rVV10": -0.19, "optB88-vdW": -0.12, "RPBE": -0.11, "range": "0.08 eV, 58% of their mean size (0.07 eV without RPBE)", "signs": "agree"}, "in_rev-vdW-DF2": {"bonded": "H to 2 Al and 1 Ti", "bonded_on_the_clean_face": "H to 2 Al and 1 Ti", "bonds_to_the_slab_Å": {"H1–Ti(s)": [1.84], "H1–Al(s)": [1.91, 2.02]}, "bader_charge_e": "not given, as its basins were doubtful", "work_function_eV": {"the_layer_alone": 4.4, "with_it": 4.38}, "wavenumbers_cm-1": "545 758 1408", "to_the_nearest_spectators_Å": ["H1–H(l) 2.25", "H1–C(l) 2.94", "H1–C(l) 3.25"], "structure_Å": "H1 0.00 0.00 0.16; Ti(s) 0.07 -0.72 -1.53; Al(s) -1.09 -1.50 0.62; Al(s) -1.38 1.45 -0.07; H(l) 1.09 0.06 2.12; C(l) -1.58 1.76 1.91; C(l) -1.69 -1.47 2.50"}, "doubts": ["Some of these results are doubtful; see the notes after them."], "notes_on_the_results": {"doubts": ["H*, with the layer, moves an atom of the slab by about 1.76 Å, so it doesn't simply lie on the face as that was cut.", "The layer itself may not last. In rev-vdW-DF2 a structure of it in which one of the slab's atoms left its site lay 0.73 eV lower, and was set aside."]}, "run_times": ["a search for a fragment's layers with the learned potential PET-MAD (172 atoms): 10,396 s on 16 vCPUs (AMD EPYC).", "anneals by molecular dynamics, and relaxations with a learned potential, and not DFT (132 atoms): 80 s on one shared H100.", "relaxations with a learned potential, and not DFT, 2 runs (132 to 133 atoms): 3 to 5 s each on one shared H100.", "rev-vdW-DF2 relaxation of a slab in our DFT code, 10 runs (132 to 133 atoms): 74 to 542 s each on 16 vCPUs (AMD EPYC, Intel Xeon).", "rev-vdW-DF2 single point on a slab in our DFT code, with a search for lower electronic states, 5 runs (132 to 133 atoms): 18 to 444 s each on 16 vCPUs (AMD EPYC, Intel Xeon).", "a search for a fragment's poses with the learned potential PET-MAD (85 atoms): 64 s on 16 vCPUs (Intel Xeon).", "a search for a fragment's poses among spectators with the learned potential PET-MAD (133 atoms): 636 s on 16 vCPUs (Intel Xeon).", "r²SCAN+rVV10 single point on a slab in our DFT code, with a search for lower electronic states, 3 runs (132 to 133 atoms): 140 to 182 s each on 16 vCPUs (AMD EPYC, Intel Xeon).", "optB88-vdW single point on a slab in our DFT code, with a search for lower electronic states, 3 runs (132 to 133 atoms): 40 to 100 s each on 16 vCPUs (AMD EPYC, Intel Xeon).", "RPBE single point on a slab in our DFT code, with a search for lower electronic states, 3 runs (132 to 133 atoms): 30 to 49 s each on 16 vCPUs (AMD EPYC).", "rev-vdW-DF2 force constants of an adsorbate by finite differences in our DFT code (133 atoms): 177 s on 16 vCPUs (Intel Xeon)."]}